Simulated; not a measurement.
{"formula": "NbV2Se6", "space_group": "C2/m", "property": "plasma frequency and Fermi velocity", "method": {"name": "r²SCAN+rVV10", "program": "The DFT code and BoltzTraP2 26.3.1", "known_error": "In our tests on 28 metals, its plasma frequencies missed the measured ones by 13% in the median and were mostly too high, most of all in the magnets Fe and FeSn, at 1.7 and 2.6 times the measured."}, "notes": ["BoltzTraP2 interpolated the bands from 2269 irreducible k-points. The sums over the Fermi surface are at 300 K, without spin–orbit coupling. The plasma frequency is Drude's, unscreened. All electrons are taken to have one mean free path λ, which isn't calculated. Correlations that make electrons heavier are left out.", "These are the figures of the magnetic order that is given, and can change much with that order.", "The remaining notes are on the crystal's structure and ground state.", "Without a U, r²SCAN+rVV10 can turn an insulating sulfide or selenide with moments into a metal, as r²SCAN did GaV₄S₈ in our tests, though most such metals had no gap in HSE06 either.", "r²SCAN+rVV10 can give a metal moments that are too large, or that the real one lacks, and can choose the wrong order."], "caution": "The crystal's structure or ground state is in some doubt; see the notes after the results.", "values": {"plasma_frequency_eV": 1.53, "rms_fermi_velocity_1e5_m_per_s": 1.82, "resistivity_times_mean_free_path_1e-16_ohm_m2": 60.6, "lowest_plasma_frequency_eV": 0.39, "highest_plasma_frequency_eV": 2.03, "resistivity_times_mean_free_path_along_best_axis_1e-16_ohm_m2": 34.2, "resistivity_times_mean_free_path_along_worst_axis_1e-16_ohm_m2": 501, "spin_polarisation_of_current_percent": -51}, "structure": {"cell": {"a": 16.041, "b": 3.486, "c": 7.494, "beta": 109.87}, "sites": [["Nb", "2a", 0, 0, 0], ["V", "4i", 0.3269, 0, 0.6592], ["Se", "4i", 0.1694, 0, 0.0931], ["Se", "4i", 0.1664, 0, 0.5782], ["Se", "4i", 0.4966, 0, 0.7432]], "relaxed_in": "r²SCAN+rVV10", "starting_structure": "a calculated one from the Alexandria database"}, "ground_state": {"method": "r²SCAN+rVV10", "program": "dft", "energy_above_hull_meV_per_atom": 37, "magnetic_order": "ferromagnetic", "kind_of_order_is_decided_in_this_method": false}, "notes_on_the_results": {"notes": ["The plasma frequency is 2.03 eV along b, 1.65 at 24° from [101] and 0.39 at 17° from [10−1], with a root mean square of 1.53.", "The resistivity times λ is 34.2 × 10⁻¹⁶ Ω m² along b, 54.9 at 24° from [101] and 501 at 18° from [10−1], with a harmonic mean of 60.6.", "The mean plasma frequency is 0.76 eV for the majority spin and 1.33 eV for the minority spin, which add in squares. In these sums the two spins have 0.53 and 0.06 states per eV and atom, with root-mean-square velocities of 0.95 and 5.15 × 10⁵ m/s. With one relaxation time, the current's spin polarisation is 51%, in favour of the minority spin.", "The remaining notes are on the crystal's structure and ground state.", "The magnetic order is undecided, since the lowest states are too close to rank with confidence."]}, "run_times": {"this_property": ["r²SCAN+rVV10 single point with band energies, 9 runs (9 atoms, 640 k-points, spin-polarised): from 36 s (bands at 112 k-points) to 61 s (bands at 757 k-points) on 16 vCPUs (AMD EPYC), summing to 7.0 min.", "BoltzTraP2, band interpolation and Boltzmann transport, 4 runs (9 atoms, 10 bands): from 4 s (112 irreducible k-points) to 31 s (2,269 irreducible k-points) on 4 vCPUs (AMD EPYC), summing to 45 s.", "Together these used 1.9 vCPU-hours."]}}